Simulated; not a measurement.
{"title": "Selective deposition: a molecule's loss from a full layer of SiMe₃(NMe₂) [(dimethylamino)trimethylsilane] on bare Rh(111), by heat", "notation": "A star marks what is bound to the surface. Where an atom or a bond is called the face's, it may be the layer's.", "scope": "Only a few sorts of loss were searched, and “the by-product” is whatever leaves the layer. The molecule's going back as it came isn't among them. What a scission leaves on the metal wasn't followed further.", "series": [{"series": "Selective deposition: a molecule's loss from a layer of SiMe₃(NMe₂) [(dimethylamino)trimethylsilane] on each surface, by heat", "what_changes": "the surface"}, {"series": "Selective deposition: a molecule's loss from a layer of each inhibitor on bare Rh(111), by heat", "what_changes": "the inhibitor"}], "method": {"slab": "The slab was cut from the bulk crystal, with 4 atomic layers. The lowest 2 are held at the bulk's places. It carries a layer of SiC₅H₁₄N from SiMe₃(NMe₂), held by C–Rh and N–Rh bonds (SiMe₃(NMe₂) → SiC₅H₁₄N* + ½ H₂), with 2 in the cell, or 2.0 per nm². Learned potentials proposed that packing, and it's full by our own criterion. For each sort of loss up to three molecules were tried, from the half that the potential finds better held (or the nearest pairs, for a disulfide), and the easiest is given. A weaker one may go sooner, and the last ones later. For this record DFT relaxed all but the 32 held atoms of the slab's 106 (Rh₆₄Si₂C₁₀H₂₈N₂), in a periodic cell of 10.71 by 10.71 Å at 120° (0.99 nm²) that is 27.5 Å high.", "dft": "Plane-wave PAW DFT, with a cutoff of 510 eV (around which the plane waves fade out), a 2×2 mesh of k-points shifted from Γ by 0.5 and 0.5 of a step, Gaussian smearing of 0.2 eV and a dipole correction. Structures were converged on r²SCAN+rVV10's own forces, to 0.03 eV/Å unless a doubt says otherwise, by our optimiser, in which a learned potential only chooses the next point. Each energy is then a single point with a search for lower electronic states, magnetic ones included. That search keeps the slab's magnetic order.", "search_for_reactions": "The sorts of reaction were chosen by rule, from the molecule's groups and the face's sites. Each was searched with the potential PET-MAD (PET-MAD-S 1.6, learned from r²SCAN without spin), with D3(BJ) added, from many conformers at a few sites of each kind, by climbing from half-made bonds and by driving them. DFT followed the likeliest paths of the likeliest sorts, going by their tops and by how firmly their products are held. A product is its own path's, and a lower one may lie at another site. A saddle has a negative curvature in DFT, and was followed down on both sides. No barrier was searched for between the layer and a path's own start. A lower path, or another reaction altogether, may exist.", "states": "All of these are r²SCAN+rVV10's, unless a key names another method. An atom's number is its place in the cell, and a bonded neighbour is any atom within about 1.3 times the sum of the covalent radii, which at a saddle can be a mere contact. Energies count from the surface before the step, with any arriving gas far away. An imaginary wavenumber is from DFT's curvature along a direction that the optimiser's model gave, so its size is a lower limit. Atoms' moments are Hirshfeld's. The dipole is the whole cell's, and is positive where its positive end is on top. Lists of vibrations hold the other atoms still, and so can give a smaller imaginary one. Positions are those of the molecule and the atoms that hold it, with the vacuum along +z."}, "known_errors": ["This method's transition states missed our check against measurements: r²SCAN+rVV10 put 18 of 19, mostly of small molecules on silicon and metals, lower against the gas than experiments do, and was off by 0.38 eV on average (76% of their mean size, or 3.7 decades in a rate at 250 °C), and rev-vdW-DF2 by 0.30 eV (59%). A second check judged r²SCAN+rVV10's mean errors by pass marks that we fixed beforehand. Its measurements are mostly of small molecules, and its desorptions mostly of weakly bound ones, near 200 K. The 55 free-energy barriers to desorption from metals were 22% off, mostly too high, which passes, but is no better than guessing one value for all (rev-vdW-DF2 was 30% off, mostly too low, and misses). Without Au and Ag r²SCAN+rVV10's error is 32%, which would miss. The 31 on bare oxides and graphite were 18% off, which passes (rev-vdW-DF2 was 29% off, and misses). The 20 prefactors of desorption were 1.5 decades off, mostly too high, which only just passes, but is no better than guessing one value for all. The 16 free-energy barriers to a first reaction on metals were 26% off, mostly too low, which misses (rev-vdW-DF2 was 26% off, mostly too low, and misses). The 14 free-energy barriers to a layer's decomposition on metals were 51% off, mostly too high, which misses, and is no better than guessing one value for all (rev-vdW-DF2 was 50% off, and misses). The worst was four times too high, in a perfect layer that left its fragments no free site, and 3 more layers gave no value. The 10 chances that a precursor reacts at a collision were 4.2 decades off, too high in 8, which misses, and is no better than guessing one value for all (rev-vdW-DF2 was 4.0 decades off, too high in 8, and misses). About half of those references are our estimates from the dose that saturates a face, whereas the calculation is for its best site. The 12 chances that H₂ or CH₄ reacts at a collision with a metal were 1.6 decades off, too high in 12, which passes (rev-vdW-DF2 was 1.0 decades off, too high in 10, and passes). The 43 full layers' densities were 27% off, which misses. On metals the outcome was right for 42 of 43 molecules that react on heating, and 18 of 27 that leave whole, which misses. Another 5 of its slowest cases hadn't ended. No rate was checked for a precursor of Mo, Ru or Hf, on a native oxide, or for any precursor on a layer.", "Outside the rates, energies are electronic ones, extrapolated to no smearing, with no zero-point, thermal or entropy terms and no spin–orbit coupling. They hold for this slab and coverage, and the slab's size wasn't varied for this case.", "The layer is one small, perfect patch, and its neighbours' rearranging adds noise to every energy. A molecule beside a gap, a step or an earlier loss may go much sooner. One that has made further bonds to the face or to its neighbours, which this layer leaves out, may go much later.", "These are calculated steps on ideal slabs, and no forecast of whether or where a film grows, even where the methods agree. A rule that we built on such steps called 22 of 50 published cases of selective deposition rightly (44%), where always saying “no selectivity” gets 25."], "doubts": ["Only the scission of one of each molecule's Si–C bonds was searched. Its other bonds may part far sooner.", "Some of these results are doubtful; see the notes after them."], "reactions": [{"sort": "Si–C scission", "equation": "C₅H₁₄NSi* → CH₂* + C₄H₁₂NSi*", "reacting_bonds": {"where_the_path's_search_began": "with the Si brought to a Rh atom bonded to nine Rh, for the first molecule that was tried", "bonds_to_break": ["Si86–C87"], "pairs_that_the_search_drew_together": ["Si86–Rh52"], "bonds_free_to_break_or_stay": ["N99–Rh64"]}, "outcome": "One saddle was found on the path.", "values": [{"quantity": "energy of the highest saddle, from the surface before it", "eV": {"r²SCAN+rVV10": 0.26, "optB88-vdW": 0.3, "rev-vdW-DF2": 0.22, "RPBE": 0.31}}, {"quantity": "reaction energy with all the products on the surface, from the surface before it", "eV": {"r²SCAN+rVV10": -0.42, "optB88-vdW": -0.25, "rev-vdW-DF2": -0.39, "RPBE": -0.12}}], "notes": ["In optB88-vdW the atoms' moments differ much from r²SCAN+rVV10's in the surface before the step, the saddle and the path's end.", "In rev-vdW-DF2 the atoms' moments differ much from r²SCAN+rVV10's in the surface before the step, the saddle and the path's end.", "In RPBE the atoms' moments differ much from r²SCAN+rVV10's in the surface before the step, the saddle and the path's end."], "states": [{"state": "the path's start", "is": "a minimum", "energy_eV": 0.0, "lengths_Å": {"Si86–C87": 1.84, "Si86–Rh52": 3.63, "N99–Rh64": 2.23}}, {"state": "the saddle", "is": "a saddle", "energy_eV": 0.26, "lengths_Å": {"Si86–C87": 1.92, "Si86–Rh52": 3.45, "N99–Rh64": 2.21}, "imaginary_wavenumber_per_cm": 148, "bonded_neighbours_Å": {"Rh52": "9 Rh at 2.64 to 2.70", "Rh64": "N99 2.21, 9 Rh at 2.64 to 2.78", "Si86": "N99 1.87, C90 1.88, C94 1.89, C87 1.92, Rh63 2.76", "C87": "H89 1.09, H88 1.10, Si86 1.92, Rh63 2.08, Rh62 2.39", "N99": "C98 1.47, C100 1.47, Si86 1.87, Rh64 2.21"}, "bader_charges_e": {"Rh52": -0.06, "Rh64": 0.11, "Si86": 2.88, "C87": -0.96, "N99": -1.36}, "moments_muB": {"cell": 3.83, "Rh52": -0.46, "Rh64": -0.14, "Si86": 0.0, "C87": 0.0, "N99": 0.0}, "work_function_eV": 3.37, "dipole_e_Å": 1.03, "other_bonds_since_the_reactants": "Rh62–C87 formed"}, {"state": "the path's end", "is": "a minimum", "energy_eV": -0.42, "lengths_Å": {"Si86–C87": 2.76, "Si86–Rh52": 2.93, "N99–Rh64": 2.14}, "bonded_neighbours_Å": {"Rh52": "9 Rh at 2.66 to 2.74, Si86 2.93", "Rh64": "N99 2.14, 9 Rh at 2.66 to 2.77", "Si86": "N99 1.84, C90 1.90, C94 1.90, Rh63 2.33, Rh52 2.93", "C87": "H89 1.10, H88 1.11, Rh62 2.00, Rh63 2.06", "N99": "C100 1.46, C98 1.46, Si86 1.84, Rh64 2.14"}, "bader_charges_e": {"Rh52": -0.02, "Rh64": 0.08, "Si86": 2.49, "C87": -0.31, "N99": -1.37}, "moments_muB": {"cell": 4.8, "Rh52": -0.35, "Rh64": -0.09, "Si86": 0.0, "C87": 0.01, "N99": 0.0}, "work_function_eV": 3.43, "dipole_e_Å": 1.0, "other_bonds_since_the_reactants": "Rh62–C87 and Rh63–Si86 formed"}], "vibrations_at_its_top": {"method": "r²SCAN+rVV10, harmonic, with imaginary wavenumbers written as negative", "moving_atoms": "C2H5Rh2Si", "zero_point_energy_less_the_reactants_eV": -0.04, "wavenumbers_per_cm": [3132, 3079, 3056, 3011, 2954, 1452, 1448, 1345, 1259, 852, 796, 764, 725, 664, 653, 567, 501, 449, 332, 231, 213, 198, 194, 183, 155, 152, 141, 135, 124, -123]}, "positions_Å": {"the saddle": "Rh52 1.35 3.88 12.49; Rh62 1.30 -0.76 12.56; Rh63 -0.01 1.55 12.60; Rh64 -1.33 3.84 12.67; Si86 0.07 2.26 15.26; C87 0.58 0.63 14.37; H88 1.63 0.59 14.70; H89 0.03 -0.20 14.81; C90 1.61 3.28 15.63; C94 -0.41 1.66 16.99; C98 -2.63 3.03 15.27; N99 -1.29 3.46 14.85; C100 -1.05 4.72 15.58", "the path's end": "Rh52 1.34 3.90 12.53; Rh62 1.34 -0.76 12.56; Rh63 0.00 1.57 12.84; Rh64 -1.40 3.90 12.65; Si86 -0.14 2.80 14.81; C87 1.03 0.39 14.16; H88 1.92 0.81 14.67; H89 0.42 -0.13 14.92; C90 1.39 3.82 15.29; C94 -0.37 1.97 16.51; C98 -2.84 3.39 15.29; N99 -1.59 3.93 14.78; C100 -1.47 5.26 15.36"}}], "rates": {"about": "Rates are by transition-state theory, from each named method's energies on r²SCAN+rVV10's structures, with a value for each temperature. The spread is the range of the methods' logarithms. rev-vdW-DF2 and optB88-vdW are close kin, so their agreement shows little. Gases are ideal, with their translation, rigid rotation, symmetry number and spin. Calculated vibrations are r²SCAN+rVV10's harmonic ones, of the whole molecule and of the surface's light atoms that it engages. A small imaginary one counts as real, and any under 50 cm⁻¹ is raised to that. Estimated vibrations come from a rule of ours, which turns a gas's rigid motions into soft vibrations and is fitted to calculated ones, so their prefactors are only typical ones. On 919 calculated states, most of them outside that fit, it misses the free energy's thermal part by 12% on average (about 13-fold in a rate at 280 °C), and by far more with bulky ligands, so it's shifted to match a like calculated state where there is one. “At once” marks a constant over kT/h, about 10¹³ s⁻¹, where this theory fails and no spread is given. A reaction's rate is how fast an unreacted site is converted for good, if that were its only reaction. A product can fall back until its by-product leaves, or until a further step uses it up, which is assumed to take a second. Only the time that a site spends unreacted is counted, so a rate can exceed that step's. Tunnelling, other conformers and a weakly bound molecule's free gliding are left out, so the spread isn't the whole error. These are single steps on an ideal face, and not rates of growth.", "celsius": [150, 250, 350, 450], "reactions": [{"equation": "C₅H₁₄NSi* → CH₂* + C₄H₁₂NSi*", "note": "By r²SCAN+rVV10 at 150 °C its product mostly falls back, so its rate rests on the assumed further step, and would be higher if that is quicker, as when its parts move apart on the metal or one of them desorbs.", "vibrations": "calculated and estimated", "over_its_transition_state": {"log10_prefactor_per_second_at_250_C": 13.0, "arrhenius_activation_energy_eV_at_250_C": {"r²SCAN+rVV10": 0.25, "rev-vdW-DF2": 0.2, "optB88-vdW": 0.28}, "log10_rate_constant_per_second": {"r²SCAN+rVV10": [10.1, 10.6, 11.0, 11.3], "rev-vdW-DF2": [10.6, 11.0, 11.4, 11.6], "optB88-vdW": [9.6, 10.3, 10.7, 11.0], "spread": [1.0, 0.7, 0.7, 0.6]}}, "log10_reverse_rate_constant_per_second": {"r²SCAN+rVV10": [4.9, 6.5, 7.6, 8.4], "rev-vdW-DF2": [5.7, 7.2, 8.2, 9.0], "optB88-vdW": [6.5, 7.8, 8.7, 9.4], "spread": [1.6, 1.3, 1.1, 1.0]}, "log10_rate_of_first_reaching_its_product_per_site_per_second": {"r²SCAN+rVV10": [10.1, 10.6, 11.0, 11.3], "rev-vdW-DF2": [10.6, 11.0, 11.4, 11.6], "optB88-vdW": [9.6, 10.3, 10.7, 11.0], "spread": [1.0, 0.7, 0.7, 0.6]}, "log10_rate_per_site_per_second": {"r²SCAN+rVV10": [5.2, 4.1, 3.4, 2.8], "rev-vdW-DF2": [4.9, 3.8, 3.1, 2.6], "optB88-vdW": [3.2, 2.5, 2.0, 1.6], "spread": [2.0, 1.6, 1.4, 1.2]}}]}, "notes_on_the_results": {"doubts": ["In r²SCAN+rVV10 this slab is slightly lower with weak magnetic moments, which are probably an artefact of the functional.", "In C₅H₁₄NSi* → CH₂* + C₄H₁₂NSi* nothing was followed to the gas. Its products lie where the path ended, which may be far above their lowest places. So the molecule may decompose nearly as fast as it crosses that top."]}, "run_times": ["r²SCAN+rVV10 relaxation, with the learned potential PET-MAD choosing the steps (106 atoms): 1,473 s on 16 vCPUs (Intel Xeon).", "r²SCAN+rVV10 single point, with a search for lower electronic states, 4 runs (106 atoms): 683 to 1,334 s each on 16 vCPUs (Intel Xeon).", "search for the step's paths with the learned potential PET-MAD and D3(BJ) (106 atoms): 1,133 s on 32 vCPUs (AMD EPYC).", "r²SCAN+rVV10 search for saddles and their ends in the DFT code, with the learned potential PET-MAD choosing the steps (106 atoms): 10,188 s on 16 vCPUs (Intel Xeon).", "rev-vdW-DF2 single point, with a search for lower electronic states (106 atoms): 654 s on 16 vCPUs (Intel Xeon).", "optB88-vdW single point, with a search for lower electronic states (106 atoms): 220 s on 16 vCPUs (Intel Xeon).", "RPBE single point, with a search for lower electronic states (106 atoms): 508 s on 16 vCPUs (Intel Xeon).", "rev-vdW-DF2 single points on 2 structures in the DFT code, with a search for lower electronic states (106 atoms): 338 s on 16 vCPUs (AMD EPYC).", "optB88-vdW single points on 2 structures in the DFT code, with a search for lower electronic states (106 atoms): 1,391 s on 16 vCPUs (Intel Xeon).", "RPBE single points on 2 structures in the DFT code, with a search for lower electronic states (106 atoms): 833 s on 16 vCPUs (Intel Xeon).", "r²SCAN+rVV10 force constants by finite differences in the DFT code, 2 runs (106 atoms): 5,021 to 8,893 s each on 16 vCPUs (Intel Xeon)."]}